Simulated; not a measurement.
{"formula": "MgZn7O8", "space_group": "Cm", "property": "point defect", "of": {"defect": "Nd on Zn's site", "site": ["Zn", "2a", 0.0854, 0, 0.6678]}, "method": {"name": "r²SCAN supercell at one k-point, searched from several starting structures in PBEsol, corrected for its size, and set against HSE06's band edges, with the 4f electrons of Nd held in the core, as many as Nd³⁺ has", "program": "VASP 6.6.1, with our DFT code for the band edges and the permittivity, and pydefect 0.10.1 for the correction", "known_error": "This sort of defect wasn't checked systematically, but donors' levels deeper than 0.1 eV were 0.4 eV from measured ones on average, and anion vacancies' 0.6 eV; any level at which the 4f shell of Nd gains or loses an electron is missing, and so is any charge that needs one; formation energies were 0.5 eV off for Schottky and Frenkel pairs, nearly all in halides, and a like calculation of neutral oxygen vacancies was 0.8 eV off."}, "notes": ["Charges from +1 to −1 were calculated, in a supercell of 64 atoms whose images lie 10.0 Å apart. There, at one mean-value k-point, away from Γ, VASP relaxed ten defect structures with PBEsol, and then, with r²SCAN, the best at each charge that the defect held. A relaxation stops, often at its first step in the second functional, once it is predicted to gain under 4 meV more in the first or 8 meV in the second, and that gain is counted. One that runs out of steps may have up to 50 meV left. The size correction (after Kumagai and Oba) uses a static permittivity of 8.2 to 9.1 by axis. Of three sites it is on the one that is lowest at a charge of +1, by 0.03 and 0.09 eV in PBEsol. Its other charges were started only there, and on another site its levels may differ. Of the five sites that Zn has, only three were calculated.", "The 4f electrons of Nd are held in the core, so any band edge, level or trapping that they would bring is left out.", "A DX centre isn't ruled out, since the search has missed that deep state of charge −1 in other such donors. Only the nearest neighbours are listed, so longer bonds may be left out. HSE06 often makes so wide a gap too narrow, by a few tenths of an eV or, in the widest, by over 2 eV, so levels may lie further from one edge or both than is given, and one just inside the true gap may be missed. The edges' error also passes into the formation energies of charged states, and of those with a shallow or localised carrier.", "The remaining notes are on the crystal's structure and ground state.", "The gap of an oxide of Zn, Cd, In or tetravalent Sn in r²SCAN is often half the real one."], "values": {"host_band_gap_eV": 2.82, "stable_charges": [1, 0], "transition_levels": [{"charges": "+1/0", "above_valence_band_eV": 2.77, "below_conduction_band_eV": 0.04, "kind": "shallow donor"}], "formation_energy_with_fermi_level_at_valence_band_top_eV": {"+1": -1.44, "0": 1.34}, "formation_energy_with_fermi_level_in_mid_gap_eV": -0.03, "growth_for_these_energies": {"favours_the_defect": "most", "chemical_potentials_from_elements_at_0_K_eV": {"Nd": -4.13, "Zn": 0.0}, "in_equilibrium_with": ["the phases into which the crystal would decompose, in its place", "elemental Zn", "solid MgO from the Materials Project", "solid Nd₂O₃ from the Materials Project"]}}, "structure": {"cell": {"a": 10.398, "b": 6.478, "c": 7.649, "beta": 132.82}, "sites": [["Mg", "2a", 0, 0, 0], ["Zn", "2a", 0.0854, 0, 0.6678], ["Zn", "2a", 0.5023, 0, 0.0019], ["Zn", "2a", 0.5832, 0, 0.6656], ["Zn", "4b", 0.2499, 0.2514, 0.4994], ["Zn", "4b", 0.3349, 0.2482, 0.167], ["O", "2a", 0.1894, 0, 0.9999], ["O", "2a", 0.2754, 0, 0.6672], ["O", "2a", 0.6926, 0, 0.0006], ["O", "2a", 0.775, 0, 0.6682], ["O", "4b", 0.0245, 0.2493, 0.166], ["O", "4b", 0.441, 0.2505, 0.5001]], "relaxed_in": "r²SCAN", "starting_structure": "an ordered model of a disordered alloy, made by putting other elements into a structure from the Materials Project or the Crystallography Open Database and relaxing it with the learned potential PET-OMat"}, "ground_state": {"method": "r²SCAN", "program": "our DFT code", "energy_above_hull_meV_per_atom": 12, "magnetic_order": "none"}, "notes_on_the_results": {"notes": ["Aligned by the mean electrostatic potential, HSE06's valence-band top lies 0.92 eV below r²SCAN's, and its conduction-band bottom 0.36 eV above r²SCAN's, whose gap is 1.54 eV with the supercell's settings. Unless it is said below, a deep level stays put while those edges move, so its depth changes by that edge's shift.", "The level (+1/0) is shallow: no deeper state of its electron was found by a search that began in PBEsol, and a hydrogen-like model with a calculated band mass of 0.23 free-electron masses binds it by roughly 0.044 eV.", "At a charge of +1, it has 4 O at 2.23 to 2.27 Å, where Zn had 4 O at 1.97 Å.", "These energies put the crystal 12 meV per atom above its competing phases of other formulas, which is within the functional's error, so it is taken as level with them, which narrows the chemical potentials' range or fixes them.", "O₂ is taken as no richer than at 1000 K and 1 bar, and all else is at 0 K. With the Fermi level less than 1.44 eV above the valence-band top its energy is below zero, so it would form until it had pushed the Fermi level back."]}, "run_times": {"this_property": ["Our DFT code, r²SCAN single point (16 atoms, 45 k-points): 9 s on 4 vCPUs (AMD EPYC 9R45).", "Our DFT code, HSE06 single point (16 atoms, 45 k-points): 49 s on 16 vCPUs (Intel Xeon 6975P-C).", "Our DFT code, r²SCAN single point with band energies (16 atoms, 100 k-points, bands at 4 k-points): 26 s on 4 vCPUs (Intel Xeon 6975P-C).", "Our DFT code, r²SCAN DFPT Γ-point phonons, permittivity and Born charges with their ground state (16 atoms, 96 k-points, 336-point k-mesh for the density and further k-points of its own for the field's response): 19 min on 4 vCPUs (Intel Xeon Platinum 8488C).", "pydefect, finite-size charge corrections, 9 runs: 2 to 3 s each on 4 vCPUs (AMD EPYC), summing to 21 s.", "Its runs, timed or not, include those on the perfect crystal, and any on an element, but not those behind its hull of competing phases."]}}